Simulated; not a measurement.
{"formula": "CaThBr6", "space_group": "Pmma", "property": "spin–orbit splittings at the band edges", "method": {"name": "r²SCAN with spin–orbit coupling", "program": "dft", "known_error": "In our tests on 11 semiconductors with no atom heavier than tellurium, r²SCAN's split-off energies were typically 5% under the measured ones (in Carrier and Wei, arXiv:cond-mat/0403409), while its gaps are usually too narrow, and its spin splittings have had only one test against measurement (Sakano et al., arXiv:1205.3005)."}, "notes": ["The bands, and so the gap, were made self-consistent with spin–orbit coupling, with no atom moved.", "The crystal has an inversion, which with time reversal keeps every level twofold, so no band's spins are split.", "Coordinates of k are in the reciprocal axes of the conventional cell.", "The remaining notes are on the crystal's structure and ground state.", "The gap of a halide in r²SCAN+rVV10 is typically 25 to 35% too narrow, by our tests."], "values": {"r²SCAN_gap_without_the_coupling_eV": 2.61, "r²SCAN_gap_with_the_coupling_eV": 2.51, "valence_top_at": "Γ", "conduction_bottom_at": "near k = (0, 0.33, 0)", "valence_spin_splitting_meV": 0, "valence_spin_splitting_coefficient_α_eV_Å": 0, "conduction_spin_splitting_meV": 0, "conduction_spin_splitting_coefficient_α_eV_Å": 0}, "structure": {"cell": {"a": 9.08, "b": 4.211, "c": 12.13}, "sites": [["Ca", "2e", 0.25, 0, 0.2328], ["Th", "2f", 0.25, 0.5, 0.7564], ["Br", "2e", 0.25, 0, 0.587], ["Br", "2f", 0.25, 0.5, 0.0664], ["Br", "4i", 0.0668, 0, 0.8633], ["Br", "4j", 0.0565, 0.5, 0.3478]], "relaxed_in": "r²SCAN+rVV10", "starting_structure": "a calculated one from the Materials Project"}, "ground_state": {"method": "r²SCAN+rVV10", "program": "dft", "energy_above_hull_meV_per_atom": 42, "magnetic_order": "none"}, "notes_on_the_results": {"notes": ["Without the coupling, neither edge is a threefold level that lies clear of the other bands, so no split-off energy is given."]}, "run_times": {"this_property": ["r²SCAN single point, 2 runs (16 atoms): 17 s (24 k-points) and 24 s (84 k-points) on 4 vCPUs (AMD EPYC).", "r²SCAN single point with band energies (16 atoms, 24 k-points, bands at 54 k-points): 18 s on 16 vCPUs (AMD EPYC).", "r²SCAN single point with band energies (16 atoms, 24 k-points, bands at 16 k-points): 21 s on 4 vCPUs (AMD EPYC).", "r²SCAN+SOC single point with band energies (16 atoms, 24 k-points, with a search for the band edges over many further k-points): 30 s on 16 vCPUs (AMD EPYC).", "Together these used 17 vCPU-minutes."]}}